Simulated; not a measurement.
{"formula": "SbTeI", "space_group": "C2/m", "property": "electronic permittivity and Born charges", "method": {"name": "HSE06 perturbation theory, with the ions held, on the structure from r²SCAN+rVV10", "program": "dft", "known_error": "In our tests of HSE06 on 19 crystals without moments, the electronic permittivity was typically 2% from the measured one, and at worst 35% too low."}, "notes": ["Those differ slightly, which adds to the error of any difference between the runs, and can by itself fail a check.", "The indices and the reflectance, at normal incidence, hold well below the gap and above the vibrations, and the polarisability is by Clausius and Mossotti's relation. A single permittivity is a mean over directions, and the single index and the reflectance follow from the mean electronic permittivity. The principal indices are listed lowest first, and the birefringence is their spread.", "Tensors have x along a and y in the plane of a and b, and a Born tensor is that of the atom at its site's listed position, with a row for each direction of the field.", "The structure's stability wasn't tested in HSE06.", "The values leave out spin–orbit coupling.", "The remaining notes are on the crystal's structure and ground state.", "With spin–orbit coupling a gap in r²SCAN+rVV10 is usually too narrow, so it needn't be nearer the real one than the gap without."], "caution": "Some of these results are doubtful; see the notes after them.", "structure": {"cell": {"a": 13.865, "b": 4.251, "c": 9.355, "beta": 129.02}, "sites": [["Sb", "4i", 0.1322, 0, 0.2554], ["Te", "4i", 0.1761, 0, 0.5955], ["I", "4i", 0.4193, 0, 0.1359]], "relaxed_in": "r²SCAN+rVV10", "starting_structure": "a measured one from the Crystallography Open Database"}, "values": {"electronic_permittivity": 10.4, "refractive_index": 3.23, "principal_refractive_indices": [2.65, 3.242, 3.699], "birefringence": 1.049, "reflectance_below_the_gap": 0.277, "electronic_polarisability_Å3_per_formula_unit": 19.4, "electronic_permittivity_tensor": [[7.72, 0, 1.39], [0, 13.7, 0], [1.39, 0, 9.81]], "born_charges_e": [{"site": "Sb", "mean": 3.87, "tensor": [[1.92, 0, 1.1], [0, 6.42, 0], [1.31, 0, 3.28]]}, {"site": "Te", "mean": -1.27, "tensor": [[-0.06, 0, -0.61], [0, -2.79, 0], [-0.32, 0, -0.97]]}, {"site": "I", "mean": -2.6, "tensor": [[-1.86, 0, -0.49], [0, -3.63, 0], [-0.98, 0, -2.32]]}]}, "ground_state": {"method": "r²SCAN+rVV10", "program": "dft", "energy_above_hull_meV_per_atom": 0, "magnetic_order": "none"}, "notes_on_the_results": {"notes": ["The field's first k-mesh was too coarse, so HSE06's response is from a finer one.", "Where the gap without exact exchange is narrow or closed, as it is here, HSE06's electronic permittivity can be far off.", "The remaining notes are on the crystal's structure and ground state.", "At its size, the gap in r²SCAN+rVV10 is typically 20 to 40% too narrow, by our tests, and can be under half the real one."]}, "run_times": {"this_property": ["HSE06 single point (6 atoms, 40 k-points): 6 s on 16 vCPUs (AMD EPYC).", "HSE06 DFPT permittivity and Born charges with their ground state (6 atoms, 40 k-points): 1.8 h on 16 vCPUs (Intel Xeon).", "r²SCAN DFPT permittivity and Born charges with their ground state (6 atoms, 40 k-points): 2.4 min on 4 vCPUs (Intel Xeon).", "r²SCAN DFPT permittivity and Born charges with their ground state (6 atoms, 120 k-points, further k-points of its own for the field's response): 60 s on 16 vCPUs (AMD EPYC).", "HSE06 DFPT permittivity and Born charges with their ground state (6 atoms, 192 k-points, further k-points of its own for the field's response): 4.3 min on 32 vCPUs (Intel Xeon).", "Together these used 32 vCPU-hours."]}}